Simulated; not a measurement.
{"formula": "VMn2Co", "space_group": "Fm-3m", "property": "magnetic moments under pressure", "method": {"name": "r²SCAN, from cells of slightly less and more volume with the shape and atoms relaxed, at 0 K", "program": "dft", "known_error": "In our tests of r²SCAN on three strongly magnetic metals, the net moment's fall with pressure was within 12% of the measured one in two of them, but three times too small in YFe₂, and in 29 crystals whose d ln m/d ln V was 1 or more, another meta-GGA found no magnetic order in half, and typically differed by a factor of two in the rest."}, "notes": ["r²SCAN can give V, Cr or Mn moments that are too large, or that the real metal lacks, and may then make it far too soft. In one test, on ten metals in which a third or more of the atoms were of those elements and had at least 1 μB, three bulk moduli were 24 to 43% below the measured ones, and the rest within 18%.", "The remaining notes are on the crystal's structure and ground state.", "r²SCAN puts the magnetic metals Cr, Fe and Co too low in energy beside many of their compounds, so one that has been made can seem unstable, most of all where that element is among its competing phases.", "r²SCAN can give a metal moments that are too large, or that the real one lacks, and can choose the wrong order.", "r²SCAN's large moments on Mn made several metals' volumes over 5% too large in our tests."], "structure": {"cell": {"a": 5.844}, "sites": [["V", "4a", 0, 0, 0], ["Mn", "8c", 0.25, 0.25, 0.25], ["Co", "4b", 0.5, 0.5, 0.5]], "relaxed_in": "r²SCAN", "starting_structure": "a calculated one from the Alexandria database"}, "values": {"log_moment_slope_with_log_volume": 0.99, "hydrostatic_bulk_modulus_GPa": 140}, "ground_state": {"method": "r²SCAN", "program": "dft", "energy_above_hull_meV_per_atom": 30, "magnetic_order": "ferrimagnetic"}, "notes_on_the_results": {"notes": ["With 2% less and more volume (steps of 0.02 in ln V), and the shape and atoms relaxed, in the same magnetic order, the pressure changes by +2.91 and −2.70 GPa, which is a bulk modulus of 140 GPa.", "The integral of the spin density's size, which is 2.61 μB per atom, changes by −2.07% when squeezed and by +1.89% when stretched, so d ln m/d ln V is 0.99. The net moment changes by −0.078 and +0.045 μB per formula unit."]}, "run_times": {"this_property": ["r²SCAN relaxation in a fixed cell, 3 runs (4 atoms, 16×16×16 k-mesh, spin-polarised, 1 step): 8 to 11 s each on 16 vCPUs (Intel Xeon), summing to 28 s."]}}